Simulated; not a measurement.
{"material": "amorphous Ba₀.₉Mg₀.₁O₁ on GaN", "family": "amorphous insulators on GaN and silicon carbide", "design": {"channel": "GaN", "host": "Ba", "guest": "Mg", "share": 0.1, "nitrogen": 0}, "what": "one periodic stack of amorphous Ba₀.₉Mg₀.₁O₁ and GaN(0001), with two interfaces", "formula": "Ba44Ga120Mg5H18N120O58", "method": "Quenched from the melt with the learned potential PET-MAD, and partly relaxed in r²SCAN with the channel's inner planes held. The barriers use this stack's line-up, HSE06 edges for the channel, and dielectric-dependent PBE0 edges for the vibrating glass. The channel is two mirrored halves, whose backs are capped with hydrogen and face each other across a gap.", "check_against_measurements": {"summary": "Barriers for holes were compared with 18 photoemission values from three groups, mostly of simple oxides on GaN. A change of insulator within one group's values was 0.63 eV off, against 1.03 eV for predicting no change, but among the metal oxides alone it was hardly better than predicting no change. Barriers for electrons failed the same check (1.6 eV off, no better than no change), and oxynitrides, the interface's own dipole and the other properties are unchecked.", "properties": {"barrier for holes": {"bar": "missed, with an error in a change of 0.63 eV, where 0.5 was allowed and predicting no change gives 1.03", "least_change_taken_as_resolved": "0.65 eV"}}, "failed": {"barrier for electrons": "an error in a change of 1.63 eV, against a bar of 0.50 and 1.60 for predicting no change"}}, "caveats": ["The hybrid's gaps of these glasses can miss those of real films by about 2 eV either way. Silica's is 9.9 eV against a measured 8.9 (Afanas'ev and Stesmans, 2000), and MgO's barriers on GaN are 2.3 eV for holes and 0.1 for electrons, against a measured 1.2 and 2.8 (Supardan and colleagues, 2019)."], "caution": "Some of these results are doubtful; see the notes after them.", "quench_ps": 13.8, "barriers_ev": {"electrons": 1.263, "holes": -0.612}, "r2scan_gap_at_one_k_point_ev": 0.645, "largest_force_left_ev_angstrom": 0.107, "structure_from_learned_potential": {"lattice_angstrom": [[9.567, 5.524, 0.0], [-9.567, 5.524, 0.0], [0.0, 0.0, 55.239]], "sites_fractional": [["Ga", 0.996, 0.4963, 0.5105], ["Ga", 0.1692, 0.8327, 0.5101], ["Ga", 0.992, 0.9912, 0.5106], ["Ga", 0.1769, 0.3328, 0.511], ["Ga", 0.3375, 0.6674, 0.5021], ["Ga", 0.3257, 0.1594, 0.5002], ["Ga", 0.5166, 0.4955, 0.5082], ["Ga", 0.6582, 0.8263, 0.5101], ["Ga", 0.5036, 0.009, 0.5115], ["Ga", 0.6596, 0.3485, 0.5058], ["Ga", 0.8338, 0.6659, 0.5007], ["Ga", 0.8381, 0.1692, 0.5108], ["N", 0.1659, 0.6631, 0.4973], ["N", 0.3339, 0.9963, 0.4964], ["N", 0.1577, 0.1594, 0.4967], ["N", 0.3456, 0.5017, 0.4978], ["N", 0.5003, 0.8409, 0.4968], ["N", 0.488, 0.3254, 0.4929], ["N", 0.6677, 0.6674, 0.4951], ["N", 0.8272, 0.9955, 0.4979], ["N", 0.6701, 0.1782, 0.4984], ["N", 0.8356, 0.5001, 0.4948], ["N", 0.0035, 0.8325, 0.4963], ["N", 0.009, 0.3354, 0.4982], ["Ga", 0.1643, 0.6657, 0.461], ["Ga", 0.3342, 0.9971, 0.4605], ["Ga", 0.1627, 0.1659, 0.4606], ["Ga", 0.3342, 0.4978, 0.461], ["Ga", 0.5023, 0.8366, 0.4609], ["Ga", 0.5, 0.3336, 0.4585], ["Ga", 0.6651, 0.6675, 0.4599], ["Ga", 0.8324, 0.9998, 0.4622], ["Ga", 0.6677, 0.1676, 0.4622], ["Ga", 0.8344, 0.4985, 0.4596], ["Ga", 0.0027, 0.836, 0.4606], ["Ga", 0.0008, 0.3332, 0.4624], ["N", 0.0, 0.5, 0.4493], ["N", 0.1667, 0.8333, 0.4493], ["N", 0.0, 0.0, 0.4493], ["N", 0.1667, 0.3333, 0.4493], ["N", 0.3333, 0.6667, 0.4493], ["N", 0.3333, 0.1667, 0.4493], ["N", 0.5, 0.5, 0.4493], ["N", 0.6667, 0.8333, 0.4493], ["N", 0.5, 0.0, 0.4493], ["N", 0.6667, 0.3333, 0.4493], ["N", 0.8333, 0.6667, 0.4493], ["N", 0.8333, 0.1667, 0.4493], ["Ga", 0.0, 0.5, 0.4139], ["Ga", 0.1667, 0.8333, 0.4139], ["Ga", 0.0, 0.0, 0.4139], ["Ga", 0.1667, 0.3333, 0.4139], ["Ga", 0.3333, 0.6667, 0.4139], ["Ga", 0.3333, 0.1667, 0.4139], ["Ga", 0.5, 0.5, 0.4139], ["Ga", 0.6667, 0.8333, 0.4139], ["Ga", 0.5, 0.0, 0.4139], ["Ga", 0.6667, 0.3333, 0.4139], ["Ga", 0.8333, 0.6667, 0.4139], ["Ga", 0.8333, 0.1667, 0.4139], ["N", 0.1667, 0.6667, 0.4023], ["N", 0.3333, 1.0, 0.4023], ["N", 0.1667, 0.1667, 0.4023], ["N", 0.3333, 0.5, 0.4023], ["N", 0.5, 0.8333, 0.4023], ["N", 0.5, 0.3333, 0.4023], ["N", 0.6667, 0.6667, 0.4023], ["N", 0.8333, 1.0, 0.4023], ["N", 0.6667, 0.1667, 0.4023], ["N", 0.8333, 0.5, 0.4023], ["N", 0.0, 0.8333, 0.4023], ["N", 1.0, 0.3333, 0.4023], ["Ga", 0.1667, 0.6667, 0.3669], ["Ga", 0.3333, 1.0, 0.3669], ["Ga", 0.1667, 0.1667, 0.3669], ["Ga", 0.3333, 0.5, 0.3669], ["Ga", 0.5, 0.8333, 0.3669], ["Ga", 0.5, 0.3333, 0.3669], ["Ga", 0.6667, 0.6667, 0.3669], ["Ga", 0.8333, 1.0, 0.3669], ["Ga", 0.6667, 0.1667, 0.3669], ["Ga", 0.8333, 0.5, 0.3669], ["Ga", 0.0, 0.8333, 0.3669], ["Ga", 1.0, 0.3333, 0.3669], ["N", 0.0, 0.5, 0.3553], ["N", 0.1667, 0.8333, 0.3553], ["N", 0.0, 0.0, 0.3553], ["N", 0.1667, 0.3333, 0.3553], ["N", 0.3333, 0.6667, 0.3553], ["N", 0.3333, 0.1667, 0.3553], ["N", 0.5, 0.5, 0.3553], ["N", 0.6667, 0.8333, 0.3553], ["N", 0.5, 0.0, 0.3553], ["N", 0.6667, 0.3333, 0.3553], ["N", 0.8333, 0.6667, 0.3553], ["N", 0.8333, 0.1667, 0.3553], ["Ga", 0.0, 0.5, 0.3199], ["Ga", 0.1667, 0.8333, 0.3199], ["Ga", 0.0, 0.0, 0.3199], ["Ga", 0.1667, 0.3333, 0.3199], ["Ga", 0.3333, 0.6667, 0.3199], ["Ga", 0.3333, 0.1667, 0.3199], ["Ga", 0.5, 0.5, 0.3199], ["Ga", 0.6667, 0.8333, 0.3199], ["Ga", 0.5, 0.0, 0.3199], ["Ga", 0.6667, 0.3333, 0.3199], ["Ga", 0.8333, 0.6667, 0.3199], ["Ga", 0.8333, 0.1667, 0.3199], ["N", 0.1667, 0.6667, 0.3083], ["N", 0.3333, 1.0, 0.3083], ["N", 0.1667, 0.1667, 0.3083], ["N", 0.3333, 0.5, 0.3083], ["N", 0.5, 0.8333, 0.3083], ["N", 0.5, 0.3333, 0.3083], ["N", 0.6667, 0.6667, 0.3083], ["N", 0.8333, 1.0, 0.3083], ["N", 0.6667, 0.1667, 0.3083], ["N", 0.8333, 0.5, 0.3083], ["N", 0.0, 0.8333, 0.3083], ["N", 1.0, 0.3333, 0.3083], ["H", 0.3333, 1.0, 0.2898], ["H", 0.1667, 0.1667, 0.2898], ["H", 0.3333, 0.5, 0.2898], ["H", 0.5, 0.8333, 0.2898], ["H", 0.6667, 0.6667, 0.2898], ["H", 0.6667, 0.1667, 0.2898], ["H", 0.8333, 0.5, 0.2898], ["H", 0.0, 0.8333, 0.2898], ["H", 1.0, 0.3333, 0.2898], ["Ga", 0.9917, 0.4926, 0.0062], ["Ga", 0.1645, 0.8336, 0.9971], ["Ga", 0.0006, 0.004, 0.9993], ["Ga", 0.1671, 0.3335, 0.9972], ["Ga", 0.3301, 0.6609, 0.9977], ["Ga", 0.3393, 0.1684, 0.0062], ["Ga", 0.5054, 0.5079, 0.9982], ["Ga", 0.6659, 0.8541, 0.0013], ["Ga", 0.5134, 0.9946, 0.0019], ["Ga", 0.6842, 0.3318, 0.0022], ["Ga", 0.8344, 0.6725, 0.9978], ["Ga", 0.813, 0.1685, 0.9997], ["N", 0.1629, 0.6646, 0.01], ["N", 0.3388, 0.9975, 0.0094], ["N", 0.1713, 0.1696, 0.0111], ["N", 0.3327, 0.4968, 0.0107], ["N", 0.4873, 0.8206, 0.0133], ["N", 0.5109, 0.3377, 0.0098], ["N", 0.67, 0.6793, 0.0098], ["N", 0.8398, 0.0115, 0.0119], ["N", 0.657, 0.1629, 0.0156], ["N", 0.8331, 0.5083, 0.0131], ["N", 0.0025, 0.8371, 0.0109], ["N", 0.9979, 0.3273, 0.0112], ["Ga", 0.1687, 0.6684, 0.0467], ["Ga", 0.3339, 0.9974, 0.0471], ["Ga", 0.1647, 0.1671, 0.0472], ["Ga", 0.3332, 0.4999, 0.046], ["Ga", 0.4982, 0.8307, 0.0479], ["Ga", 0.5033, 0.3364, 0.0472], ["Ga", 0.6677, 0.6688, 0.046], ["Ga", 0.8344, 0.0013, 0.047], ["Ga", 0.6663, 0.166, 0.0493], ["Ga", 0.8326, 0.5022, 0.0483], ["Ga", 0.0, 0.8335, 0.0462], ["Ga", 0.0001, 0.3303, 0.0472], ["N", 0.0, 0.5, 0.0586], ["N", 0.1667, 0.8333, 0.0586], ["N", 0.0, 0.0, 0.0586], ["N", 0.1667, 0.3333, 0.0586], ["N", 0.3333, 0.6667, 0.0586], ["N", 0.3333, 0.1667, 0.0586], ["N", 0.5, 0.5, 0.0586], ["N", 0.6667, 0.8333, 0.0586], ["N", 0.5, 0.0, 0.0586], ["N", 0.6667, 0.3333, 0.0586], ["N", 0.8333, 0.6667, 0.0586], ["N", 0.8333, 0.1667, 0.0586], ["Ga", 0.0, 0.5, 0.094], ["Ga", 0.1667, 0.8333, 0.094], ["Ga", 0.0, 0.0, 0.094], ["Ga", 0.1667, 0.3333, 0.094], ["Ga", 0.3333, 0.6667, 0.094], ["Ga", 0.3333, 0.1667, 0.094], ["Ga", 0.5, 0.5, 0.094], ["Ga", 0.6667, 0.8333, 0.094], ["Ga", 0.5, 0.0, 0.094], ["Ga", 0.6667, 0.3333, 0.094], ["Ga", 0.8333, 0.6667, 0.094], ["Ga", 0.8333, 0.1667, 0.094], ["N", 0.1667, 0.6667, 0.1056], ["N", 0.3333, 1.0, 0.1056], ["N", 0.1667, 0.1667, 0.1056], ["N", 0.3333, 0.5, 0.1056], ["N", 0.5, 0.8333, 0.1056], ["N", 0.5, 0.3333, 0.1056], ["N", 0.6667, 0.6667, 0.1056], ["N", 0.8333, 1.0, 0.1056], ["N", 0.6667, 0.1667, 0.1056], ["N", 0.8333, 0.5, 0.1056], ["N", 0.0, 0.8333, 0.1056], ["N", 1.0, 0.3333, 0.1056], ["Ga", 0.1667, 0.6667, 0.1411], ["Ga", 0.3333, 1.0, 0.1411], ["Ga", 0.1667, 0.1667, 0.1411], ["Ga", 0.3333, 0.5, 0.1411], ["Ga", 0.5, 0.8333, 0.1411], ["Ga", 0.5, 0.3333, 0.1411], ["Ga", 0.6667, 0.6667, 0.1411], ["Ga", 0.8333, 1.0, 0.1411], ["Ga", 0.6667, 0.1667, 0.1411], ["Ga", 0.8333, 0.5, 0.1411], ["Ga", 0.0, 0.8333, 0.1411], ["Ga", 1.0, 0.3333, 0.1411], ["N", 0.0, 0.5, 0.1526], ["N", 0.1667, 0.8333, 0.1526], ["N", 0.0, 0.0, 0.1526], ["N", 0.1667, 0.3333, 0.1526], ["N", 0.3333, 0.6667, 0.1526], ["N", 0.3333, 0.1667, 0.1526], ["N", 0.5, 0.5, 0.1526], ["N", 0.6667, 0.8333, 0.1526], ["N", 0.5, 0.0, 0.1526], ["N", 0.6667, 0.3333, 0.1526], ["N", 0.8333, 0.6667, 0.1526], ["N", 0.8333, 0.1667, 0.1526], ["Ga", 0.0, 0.5, 0.1881], ["Ga", 0.1667, 0.8333, 0.1881], ["Ga", 0.0, 0.0, 0.1881], ["Ga", 0.1667, 0.3333, 0.1881], ["Ga", 0.3333, 0.6667, 0.1881], ["Ga", 0.3333, 0.1667, 0.1881], ["Ga", 0.5, 0.5, 0.1881], ["Ga", 0.6667, 0.8333, 0.1881], ["Ga", 0.5, 0.0, 0.1881], ["Ga", 0.6667, 0.3333, 0.1881], ["Ga", 0.8333, 0.6667, 0.1881], ["Ga", 0.8333, 0.1667, 0.1881], ["N", 0.1667, 0.6667, 0.1997], ["N", 0.3333, 1.0, 0.1997], ["N", 0.1667, 0.1667, 0.1997], ["N", 0.3333, 0.5, 0.1997], ["N", 0.5, 0.8333, 0.1997], ["N", 0.5, 0.3333, 0.1997], ["N", 0.6667, 0.6667, 0.1997], ["N", 0.8333, 1.0, 0.1997], ["N", 0.6667, 0.1667, 0.1997], ["N", 0.8333, 0.5, 0.1997], ["N", 0.0, 0.8333, 0.1997], ["N", 1.0, 0.3333, 0.1997], ["H", 0.3333, 1.0, 0.2181], ["H", 0.1667, 0.1667, 0.2181], ["H", 0.3333, 0.5, 0.2181], ["H", 0.5, 0.8333, 0.2181], ["H", 0.6667, 0.6667, 0.2181], ["H", 0.6667, 0.1667, 0.2181], ["H", 0.8333, 0.5, 0.2181], ["H", 0.0, 0.8333, 0.2181], ["H", 1.0, 0.3333, 0.2181], ["O", 0.4319, 0.9627, 0.772], ["O", 0.4599, 0.1662, 0.9202], ["O", 0.1654, 0.3388, 0.9641], ["Mg", 0.9931, 0.8432, 0.9523], ["Ba", 0.9437, 0.7022, 0.5646], ["Ba", 0.9622, 0.2041, 0.7535], ["O", 0.5076, 0.5024, 0.9655], ["Ba", 0.4999, 0.4877, 0.7525], ["Ba", 0.6762, 0.734, 0.9281], ["O", 0.4339, 0.315, 0.596], ["O", 0.918, 0.4401, 0.7614], ["Ba", 0.2915, 0.5383, 0.6909], ["O", 0.6986, 0.6829, 0.8831], ["Ba", 0.9499, 0.6772, 0.8911], ["O", 0.376, 0.4598, 0.918], ["O", 0.1764, 0.8376, 0.5423], ["O", 0.1003, 0.0874, 0.7662], ["O", 0.7653, 0.0383, 0.7812], ["Ba", 0.1808, 0.4594, 0.8914], ["Mg", 0.344, 0.4992, 0.9516], ["Ba", 0.6542, 0.3745, 0.6205], ["O", 0.6575, 0.77, 0.8309], ["O", 0.307, 0.5844, 0.5886], ["Ba", 0.3342, 0.8161, 0.5706], ["O", 0.7541, 0.723, 0.5949], ["O", 0.6565, 0.9496, 0.9163], ["O", 0.6059, 0.7639, 0.5408], ["O", 0.3571, 0.4912, 0.8606], ["O", 0.1878, 0.6853, 0.9111], ["Ba", 0.2173, 0.1747, 0.9301], ["O", 0.8681, 0.5785, 0.7071], ["Ba", 0.0452, 0.5641, 0.9467], ["O", 0.0561, 0.3384, 0.6518], ["Mg", 0.0621, 0.7236, 0.6968], ["Ba", 0.4924, 0.5391, 0.5698], ["O", 0.1155, 0.7657, 0.5994], ["O", 0.818, 0.9725, 0.7225], ["O", 0.2308, 0.3337, 0.5422], ["O", 0.5055, 0.0279, 0.544], ["O", 0.5206, 0.1506, 0.7107], ["Ba", 0.6951, 0.2708, 0.5593], ["Ba", 0.3863, 0.8872, 0.9349], ["Ba", 0.5616, 0.3766, 0.6866], ["O", 0.9836, 0.9595, 0.5429], ["O", 0.6784, 0.049, 0.8595], ["Ba", 0.9773, 0.7998, 0.6325], ["O", 0.7936, 0.3088, 0.9767], ["Ba", 0.9074, 0.4442, 0.6695], ["O", 0.8472, 0.6603, 0.965], ["Ba", 0.7672, 0.7435, 0.6936], ["O", 0.1094, 0.7196, 0.6625], ["O", 0.1476, 0.646, 0.7189], ["Ba", 0.4132, 0.5904, 0.8164], ["Mg", 0.9514, 0.4843, 0.7268], ["O", 0.9569, 0.4961, 0.5423], ["Ba", 0.889, 0.9975, 0.879], ["O", 0.6683, 0.2404, 0.6583], ["Ba", 0.8695, 0.1569, 0.6267], ["Ba", 0.7996, 0.9532, 0.568], ["O", 0.9928, 0.0053, 0.9664], ["Ba", 0.217, 0.1289, 0.5689], ["Ba", 0.6979, 0.0958, 0.6916], ["O", 0.0539, 0.1589, 0.5976], ["Ba", 0.798, 0.5224, 0.791], ["Ba", 0.1906, 0.6061, 0.6274], ["Ba", 0.8803, 0.9068, 0.802], ["Ba", 0.271, 0.3274, 0.6304], ["O", 0.6198, 0.449, 0.5319], ["O", 0.9118, 0.3066, 0.7095], ["Ba", 0.2967, 0.083, 0.7861], ["O", 0.7336, 0.5842, 0.652], ["O", 0.2969, 0.2235, 0.6715], ["Ba", 0.6254, 0.1876, 0.7526], ["O", 0.0326, 0.2079, 0.907], ["O", 0.8457, 0.1722, 0.5435], ["Ba", 0.6784, 0.18, 0.8941], ["O", 0.3838, 0.5927, 0.6502], ["O", 0.65, 0.9915, 0.9788], ["O", 0.8248, 0.9471, 0.659], ["O", 0.8331, 0.4483, 0.915], ["Ba", 0.6116, 0.8422, 0.7527], ["O", 0.8201, 0.3138, 0.5983], ["Ba", 0.317, 0.0165, 0.6816], ["Ba", 0.9798, 0.8539, 0.7453], ["Ba", 0.5136, 0.7894, 0.8688], ["Ba", 0.6269, 0.7233, 0.6338], ["Ba", 0.2229, 0.7036, 0.7639], ["O", 0.0744, 0.9082, 0.7005], ["Ba", 0.0622, 0.3761, 0.5703], ["O", 0.9478, 0.8613, 0.9193], ["O", 0.5408, 0.3124, 0.7781], ["Mg", 0.7765, 0.7132, 0.8485], ["Ba", 0.5052, 0.4308, 0.8807], ["Ba", 0.5847, 0.9928, 0.8149], ["O", 0.1624, 0.8387, 0.964], ["Ba", 0.104, 0.7633, 0.8315], ["O", 0.735, 0.7054, 0.7687], ["O", 0.0721, 0.8023, 0.7894], ["O", 0.9701, 0.8846, 0.8485], ["O", 0.3324, 0.6619, 0.9645], ["Ba", 0.8747, 0.1244, 0.9436], ["O", 0.3822, 0.6051, 0.7709], ["O", 0.8405, 0.5836, 0.8391], ["Ba", 0.6382, 0.3799, 0.9444], ["O", 0.3614, 0.7771, 0.8319], ["O", 0.5174, 0.5701, 0.709], ["Ba", 0.0281, 0.116, 0.6871]]}, "structure_after_r2scan": {"lattice_angstrom": [[9.567, 5.524, 0.0], [-9.567, 5.524, 0.0], [0.0, 0.0, 55.239]], "sites_fractional": [["Ga", 0.9971, 0.4976, 0.5103], ["Ga", 0.1641, 0.83, 0.5103], ["Ga", 0.9906, 0.9877, 0.511], ["Ga", 0.1768, 0.332, 0.5108], ["Ga", 0.338, 0.6699, 0.5027], ["Ga", 0.3257, 0.1601, 0.5016], ["Ga", 0.5167, 0.5033, 0.5072], ["Ga", 0.6592, 0.8305, 0.5097], ["Ga", 0.5017, 0.0114, 0.5113], ["Ga", 0.6668, 0.3492, 0.5047], ["Ga", 0.8165, 0.6496, 0.506], ["Ga", 0.8392, 0.1701, 0.5105], ["N", 0.1664, 0.6637, 0.4971], ["N", 0.3305, 0.996, 0.4963], ["N", 0.1575, 0.1582, 0.4966], ["N", 0.3436, 0.503, 0.4973], ["N", 0.4996, 0.8433, 0.4967], ["N", 0.4906, 0.3277, 0.4945], ["N", 0.6663, 0.6729, 0.4943], ["N", 0.8293, 0.9979, 0.4977], ["N", 0.6705, 0.1769, 0.4977], ["N", 0.8392, 0.5001, 0.4939], ["N", 0.9925, 0.8222, 0.4977], ["N", 0.0101, 0.3362, 0.498], ["Ga", 0.1643, 0.6658, 0.4613], ["Ga", 0.3334, 0.9971, 0.4609], ["Ga", 0.1625, 0.1652, 0.461], ["Ga", 0.3341, 0.4987, 0.4611], ["Ga", 0.5023, 0.8368, 0.4611], ["Ga", 0.4997, 0.3334, 0.4594], ["Ga", 0.6674, 0.6688, 0.4601], ["Ga", 0.8329, 0.9998, 0.4624], ["Ga", 0.668, 0.1674, 0.462], ["Ga", 0.8355, 0.5008, 0.4598], ["Ga", 0.999, 0.8323, 0.4621], ["Ga", 0.001, 0.3338, 0.4625], ["N", 0.0, 0.5, 0.4493], ["N", 0.1667, 0.8333, 0.4493], ["N", 0.0, 0.0, 0.4493], ["N", 0.1667, 0.3333, 0.4493], ["N", 0.3333, 0.6667, 0.4493], ["N", 0.3333, 0.1667, 0.4493], ["N", 0.5, 0.5, 0.4493], ["N", 0.6667, 0.8333, 0.4493], ["N", 0.5, 0.0, 0.4493], ["N", 0.6667, 0.3333, 0.4493], ["N", 0.8333, 0.6667, 0.4493], ["N", 0.8333, 0.1667, 0.4493], ["Ga", 0.0, 0.5, 0.4139], ["Ga", 0.1667, 0.8333, 0.4139], ["Ga", 0.0, 0.0, 0.4139], ["Ga", 0.1667, 0.3333, 0.4139], ["Ga", 0.3333, 0.6667, 0.4139], ["Ga", 0.3333, 0.1667, 0.4139], ["Ga", 0.5, 0.5, 0.4139], ["Ga", 0.6667, 0.8333, 0.4139], ["Ga", 0.5, 0.0, 0.4139], ["Ga", 0.6667, 0.3333, 0.4139], ["Ga", 0.8333, 0.6667, 0.4139], ["Ga", 0.8333, 0.1667, 0.4139], ["N", 0.1667, 0.6667, 0.4023], ["N", 0.3333, 1.0, 0.4023], ["N", 0.1667, 0.1667, 0.4023], ["N", 0.3333, 0.5, 0.4023], ["N", 0.5, 0.8333, 0.4023], ["N", 0.5, 0.3333, 0.4023], ["N", 0.6667, 0.6667, 0.4023], ["N", 0.8333, 1.0, 0.4023], ["N", 0.6667, 0.1667, 0.4023], ["N", 0.8333, 0.5, 0.4023], ["N", 0.0, 0.8333, 0.4023], ["N", 1.0, 0.3333, 0.4023], ["Ga", 0.1667, 0.6667, 0.3669], ["Ga", 0.3333, 1.0, 0.3669], ["Ga", 0.1667, 0.1667, 0.3669], ["Ga", 0.3333, 0.5, 0.3669], ["Ga", 0.5, 0.8333, 0.3669], ["Ga", 0.5, 0.3333, 0.3669], ["Ga", 0.6667, 0.6667, 0.3669], ["Ga", 0.8333, 1.0, 0.3669], ["Ga", 0.6667, 0.1667, 0.3669], ["Ga", 0.8333, 0.5, 0.3669], ["Ga", 0.0, 0.8333, 0.3669], ["Ga", 1.0, 0.3333, 0.3669], ["N", 0.0, 0.5, 0.3553], ["N", 0.1667, 0.8333, 0.3553], ["N", 0.0, 0.0, 0.3553], ["N", 0.1667, 0.3333, 0.3553], ["N", 0.3333, 0.6667, 0.3553], ["N", 0.3333, 0.1667, 0.3553], ["N", 0.5, 0.5, 0.3553], ["N", 0.6667, 0.8333, 0.3553], ["N", 0.5, 0.0, 0.3553], ["N", 0.6667, 0.3333, 0.3553], ["N", 0.8333, 0.6667, 0.3553], ["N", 0.8333, 0.1667, 0.3553], ["Ga", 0.0, 0.5, 0.3199], ["Ga", 0.1667, 0.8333, 0.3199], ["Ga", 0.0, 0.0, 0.3199], ["Ga", 0.1667, 0.3333, 0.3199], ["Ga", 0.3333, 0.6667, 0.3199], ["Ga", 0.3333, 0.1667, 0.3199], ["Ga", 0.5, 0.5, 0.3199], ["Ga", 0.6667, 0.8333, 0.3199], ["Ga", 0.5, 0.0, 0.3199], ["Ga", 0.6667, 0.3333, 0.3199], ["Ga", 0.8333, 0.6667, 0.3199], ["Ga", 0.8333, 0.1667, 0.3199], ["N", 0.1667, 0.6667, 0.3083], ["N", 0.3333, 1.0, 0.3083], ["N", 0.1667, 0.1667, 0.3083], ["N", 0.3333, 0.5, 0.3083], ["N", 0.5, 0.8333, 0.3083], ["N", 0.5, 0.3333, 0.3083], ["N", 0.6667, 0.6667, 0.3083], ["N", 0.8333, 1.0, 0.3083], ["N", 0.6667, 0.1667, 0.3083], ["N", 0.8333, 0.5, 0.3083], ["N", 0.0, 0.8333, 0.3083], ["N", 1.0, 0.3333, 0.3083], ["H", 0.3333, 1.0, 0.2898], ["H", 0.1667, 0.1667, 0.2898], ["H", 0.3333, 0.5, 0.2898], ["H", 0.5, 0.8333, 0.2898], ["H", 0.6667, 0.6667, 0.2898], ["H", 0.6667, 0.1667, 0.2898], ["H", 0.8333, 0.5, 0.2898], ["H", 0.0, 0.8333, 0.2898], ["H", 1.0, 0.3333, 0.2898], ["Ga", 0.9789, 0.4806, 0.0023], ["Ga", 0.1637, 0.8307, 0.9967], ["Ga", 0.0006, 0.0031, 0.999], ["Ga", 0.1672, 0.3339, 0.9973], ["Ga", 0.3293, 0.6601, 0.9973], ["Ga", 0.3385, 0.1671, 0.0055], ["Ga", 0.5047, 0.5073, 0.9978], ["Ga", 0.6653, 0.8532, 0.0009], ["Ga", 0.5144, 0.9958, 0.0015], ["Ga", 0.6844, 0.3357, 0.003], ["Ga", 0.8351, 0.6729, 0.9978], ["Ga", 0.8166, 0.1665, 0.0002], ["N", 0.157, 0.6575, 0.009], ["N", 0.339, 0.9968, 0.0094], ["N", 0.1716, 0.1691, 0.011], ["N", 0.3338, 0.4973, 0.0108], ["N", 0.4878, 0.8217, 0.0131], ["N", 0.5094, 0.3368, 0.01], ["N", 0.6694, 0.6791, 0.0097], ["N", 0.8388, 0.0083, 0.0122], ["N", 0.6593, 0.165, 0.0151], ["N", 0.8325, 0.5106, 0.0136], ["N", 0.0037, 0.8374, 0.0109], ["N", 0.9989, 0.3253, 0.0118], ["Ga", 0.1662, 0.6657, 0.0456], ["Ga", 0.3337, 0.9971, 0.0468], ["Ga", 0.1648, 0.1673, 0.0469], ["Ga", 0.3331, 0.5, 0.0459], ["Ga", 0.498, 0.8304, 0.0476], ["Ga", 0.5029, 0.3362, 0.047], ["Ga", 0.6678, 0.669, 0.0457], ["Ga", 0.8344, 0.0011, 0.047], ["Ga", 0.6663, 0.1661, 0.049], ["Ga", 0.8342, 0.503, 0.0481], ["Ga", 0.0001, 0.8334, 0.046], ["Ga", 0.0006, 0.3317, 0.0469], ["N", 0.0, 0.5, 0.0586], ["N", 0.1667, 0.8333, 0.0586], ["N", 0.0, 0.0, 0.0586], ["N", 0.1667, 0.3333, 0.0586], ["N", 0.3333, 0.6667, 0.0586], ["N", 0.3333, 0.1667, 0.0586], ["N", 0.5, 0.5, 0.0586], ["N", 0.6667, 0.8333, 0.0586], ["N", 0.5, 0.0, 0.0586], ["N", 0.6667, 0.3333, 0.0586], ["N", 0.8333, 0.6667, 0.0586], ["N", 0.8333, 0.1667, 0.0586], ["Ga", 0.0, 0.5, 0.094], ["Ga", 0.1667, 0.8333, 0.094], ["Ga", 0.0, 0.0, 0.094], ["Ga", 0.1667, 0.3333, 0.094], ["Ga", 0.3333, 0.6667, 0.094], ["Ga", 0.3333, 0.1667, 0.094], ["Ga", 0.5, 0.5, 0.094], ["Ga", 0.6667, 0.8333, 0.094], ["Ga", 0.5, 0.0, 0.094], ["Ga", 0.6667, 0.3333, 0.094], ["Ga", 0.8333, 0.6667, 0.094], ["Ga", 0.8333, 0.1667, 0.094], ["N", 0.1667, 0.6667, 0.1056], ["N", 0.3333, 1.0, 0.1056], ["N", 0.1667, 0.1667, 0.1056], ["N", 0.3333, 0.5, 0.1056], ["N", 0.5, 0.8333, 0.1056], ["N", 0.5, 0.3333, 0.1056], ["N", 0.6667, 0.6667, 0.1056], ["N", 0.8333, 1.0, 0.1056], ["N", 0.6667, 0.1667, 0.1056], ["N", 0.8333, 0.5, 0.1056], ["N", 0.0, 0.8333, 0.1056], ["N", 1.0, 0.3333, 0.1056], ["Ga", 0.1667, 0.6667, 0.1411], ["Ga", 0.3333, 1.0, 0.1411], ["Ga", 0.1667, 0.1667, 0.1411], ["Ga", 0.3333, 0.5, 0.1411], ["Ga", 0.5, 0.8333, 0.1411], ["Ga", 0.5, 0.3333, 0.1411], ["Ga", 0.6667, 0.6667, 0.1411], ["Ga", 0.8333, 1.0, 0.1411], ["Ga", 0.6667, 0.1667, 0.1411], ["Ga", 0.8333, 0.5, 0.1411], ["Ga", 0.0, 0.8333, 0.1411], ["Ga", 1.0, 0.3333, 0.1411], ["N", 0.0, 0.5, 0.1526], ["N", 0.1667, 0.8333, 0.1526], ["N", 0.0, 0.0, 0.1526], ["N", 0.1667, 0.3333, 0.1526], ["N", 0.3333, 0.6667, 0.1526], ["N", 0.3333, 0.1667, 0.1526], ["N", 0.5, 0.5, 0.1526], ["N", 0.6667, 0.8333, 0.1526], ["N", 0.5, 0.0, 0.1526], ["N", 0.6667, 0.3333, 0.1526], ["N", 0.8333, 0.6667, 0.1526], ["N", 0.8333, 0.1667, 0.1526], ["Ga", 0.0, 0.5, 0.1881], ["Ga", 0.1667, 0.8333, 0.1881], ["Ga", 0.0, 0.0, 0.1881], ["Ga", 0.1667, 0.3333, 0.1881], ["Ga", 0.3333, 0.6667, 0.1881], ["Ga", 0.3333, 0.1667, 0.1881], ["Ga", 0.5, 0.5, 0.1881], ["Ga", 0.6667, 0.8333, 0.1881], ["Ga", 0.5, 0.0, 0.1881], ["Ga", 0.6667, 0.3333, 0.1881], ["Ga", 0.8333, 0.6667, 0.1881], ["Ga", 0.8333, 0.1667, 0.1881], ["N", 0.1667, 0.6667, 0.1997], ["N", 0.3333, 1.0, 0.1997], ["N", 0.1667, 0.1667, 0.1997], ["N", 0.3333, 0.5, 0.1997], ["N", 0.5, 0.8333, 0.1997], ["N", 0.5, 0.3333, 0.1997], ["N", 0.6667, 0.6667, 0.1997], ["N", 0.8333, 1.0, 0.1997], ["N", 0.6667, 0.1667, 0.1997], ["N", 0.8333, 0.5, 0.1997], ["N", 0.0, 0.8333, 0.1997], ["N", 1.0, 0.3333, 0.1997], ["H", 0.3333, 1.0, 0.2181], ["H", 0.1667, 0.1667, 0.2181], ["H", 0.3333, 0.5, 0.2181], ["H", 0.5, 0.8333, 0.2181], ["H", 0.6667, 0.6667, 0.2181], ["H", 0.6667, 0.1667, 0.2181], ["H", 0.8333, 0.5, 0.2181], ["H", 0.0, 0.8333, 0.2181], ["H", 1.0, 0.3333, 0.2181], ["O", 0.4177, 0.9686, 0.7753], ["O", 0.4668, 0.1674, 0.921], ["O", 0.1636, 0.3418, 0.9644], ["Mg", 0.9945, 0.8441, 0.9522], ["Ba", 0.9522, 0.7108, 0.5672], ["Ba", 0.959, 0.2064, 0.7548], ["O", 0.5063, 0.4966, 0.9653], ["Ba", 0.4933, 0.4852, 0.7531], ["Ba", 0.6786, 0.7386, 0.9283], ["O", 0.444, 0.321, 0.5952], ["O", 0.8984, 0.4246, 0.7615], ["Ba", 0.289, 0.5409, 0.6907], ["O", 0.694, 0.6778, 0.8843], ["Ba", 0.9469, 0.6744, 0.8908], ["O", 0.3658, 0.4503, 0.9179], ["O", 0.1789, 0.834, 0.5424], ["O", 0.0954, 0.0917, 0.7699], ["O", 0.7543, 0.0328, 0.7808], ["Ba", 0.1765, 0.4537, 0.8899], ["Mg", 0.3442, 0.4966, 0.9512], ["Ba", 0.6542, 0.3567, 0.6219], ["O", 0.6505, 0.7571, 0.8314], ["O", 0.3102, 0.6003, 0.5865], ["Ba", 0.3434, 0.8364, 0.5722], ["O", 0.745, 0.7294, 0.5923], ["O", 0.6605, 0.9561, 0.917], ["O", 0.6087, 0.7759, 0.5406], ["O", 0.351, 0.474, 0.8603], ["O", 0.1964, 0.6892, 0.9102], ["Ba", 0.2172, 0.1737, 0.9294], ["O", 0.8739, 0.5759, 0.7072], ["Ba", 0.0604, 0.5705, 0.9454], ["O", 0.0779, 0.3598, 0.6507], ["Mg", 0.0712, 0.7206, 0.6991], ["Ba", 0.5022, 0.5543, 0.5705], ["O", 0.1311, 0.7907, 0.6008], ["O", 0.8322, 0.9687, 0.7226], ["O", 0.2393, 0.336, 0.5413], ["O", 0.5039, 0.0472, 0.5431], ["O", 0.532, 0.1533, 0.7111], ["Ba", 0.7064, 0.2839, 0.5591], ["Ba", 0.3965, 0.8952, 0.9338], ["Ba", 0.5639, 0.3737, 0.6876], ["O", 0.987, 0.9628, 0.5433], ["O", 0.6718, 0.0392, 0.8594], ["Ba", 0.9993, 0.8075, 0.6377], ["O", 0.8191, 0.3335, 0.9785], ["Ba", 0.9142, 0.4465, 0.6699], ["O", 0.8488, 0.661, 0.9652], ["Ba", 0.7728, 0.7378, 0.6951], ["O", 0.1323, 0.7212, 0.6651], ["O", 0.1521, 0.6403, 0.7211], ["Ba", 0.4072, 0.5769, 0.8162], ["Mg", 0.9519, 0.4792, 0.7278], ["O", 0.9567, 0.4991, 0.5419], ["Ba", 0.883, 0.9922, 0.8791], ["O", 0.6914, 0.223, 0.6569], ["Ba", 0.8831, 0.1641, 0.6284], ["Ba", 0.8038, 0.9616, 0.5688], ["O", 0.9915, 0.0052, 0.9664], ["Ba", 0.2236, 0.1328, 0.5703], ["Ba", 0.7106, 0.0972, 0.694], ["O", 0.0664, 0.1752, 0.5971], ["Ba", 0.796, 0.5269, 0.7913], ["Ba", 0.2105, 0.6181, 0.6281], ["Ba", 0.8762, 0.9054, 0.8031], ["Ba", 0.2823, 0.3308, 0.6314], ["O", 0.663, 0.4965, 0.5287], ["O", 0.9243, 0.3081, 0.7097], ["Ba", 0.2925, 0.0918, 0.7904], ["O", 0.7524, 0.5762, 0.6515], ["O", 0.3073, 0.2118, 0.6701], ["Ba", 0.6171, 0.1877, 0.7553], ["O", 0.031, 0.2054, 0.9068], ["O", 0.8472, 0.177, 0.5429], ["Ba", 0.682, 0.1802, 0.8928], ["O", 0.4015, 0.6, 0.6495], ["O", 0.6546, 0.9978, 0.9787], ["O", 0.8553, 0.9408, 0.6582], ["O", 0.8435, 0.4415, 0.9161], ["Ba", 0.6156, 0.8384, 0.7521], ["O", 0.8231, 0.3095, 0.5977], ["Ba", 0.3277, 0.0072, 0.6824], ["Ba", 0.9856, 0.8639, 0.7466], ["Ba", 0.5063, 0.7796, 0.8684], ["Ba", 0.6481, 0.7214, 0.6343], ["Ba", 0.2231, 0.7098, 0.7659], ["O", 0.0837, 0.9047, 0.7013], ["Ba", 0.0721, 0.3824, 0.5705], ["O", 0.9474, 0.8609, 0.9193], ["O", 0.5288, 0.3153, 0.7805], ["Mg", 0.7701, 0.7036, 0.8495], ["Ba", 0.5026, 0.4245, 0.8814], ["Ba", 0.5713, 0.9777, 0.8144], ["O", 0.1664, 0.8434, 0.9637], ["Ba", 0.0972, 0.7524, 0.8324], ["O", 0.7345, 0.7064, 0.7677], ["O", 0.0511, 0.7909, 0.7913], ["O", 0.9637, 0.875, 0.8501], ["O", 0.3411, 0.6648, 0.9643], ["Ba", 0.8777, 0.133, 0.943], ["O", 0.3865, 0.615, 0.7712], ["O", 0.8366, 0.5734, 0.8426], ["Ba", 0.6484, 0.383, 0.9443], ["O", 0.3505, 0.7593, 0.8325], ["O", 0.5139, 0.5575, 0.7084], ["Ba", 0.0409, 0.1085, 0.6884]]}, "definitions": "The barrier for holes is the channel's valence edge less the insulator's, and that for electrons is the insulator's conduction edge less the channel's. By our own rule, the glass's valence edge passes over one filled level for every 20 anions, which in oxides usually puts it 0.2 to 0.7 eV under the highest, and with nitrogen can put it further. Its conduction edge passes over up to as many empty levels that are spread over fewer than ten atoms.", "notes_on_the_results": {"known_limit": "Against 12 measured cases on GaN and SiC, ten of this method's conduction edges were within about 0.8 eV, as often high as low. MgO's was about 3 eV too low, and that of an oxide of Al and Ti 1.5 eV too high. So a change in the barrier for electrons between insulators was no better than predicting none. "}, "run_times": ["r²SCAN and HSE06 on the channel's crystal (4 atoms): 11 s on 16 vCPUs (Intel Xeon).", "melt, quench and vibrations of the glass with PET-MAD, 6 runs (92 atoms): 1,745 to 1,849 s each on 4 vCPUs (AMD EPYC).", "r²SCAN relaxation of the glass in the DFT code, 6 runs (92 atoms): 129 to 1,121 s each on 16 vCPUs (AMD EPYC, Intel Xeon).", "levels of the glass in the DFT code, once with HSE06 and twice with dielectric-dependent PBE0, 6 runs (92 atoms): 291 to 591 s each on 16 vCPUs (AMD EPYC, Intel Xeon).", "melt and quench of the insulator on the channel with PET-MAD, 10 runs (275 atoms): 968 to 1,641 s each on 16 vCPUs (AMD EPYC).", "r²SCAN relaxation of the stack in the DFT code, 10 runs (365 atoms): 749 to 1,557 s each on 16 vCPUs (AMD EPYC, Intel Xeon)."]}